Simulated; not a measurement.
{"formula": "RaSr4Cl10", "space_group": "R-3m", "property": "relaxed structure and formation energy", "method": {"name": "r²SCAN+rVV10", "program": "dft", "known_error": "On compounds with a large volume per atom in our tests, it missed measured formation enthalpies by 0.06 eV per atom and volumes by 1.7% on average."}, "notes": ["A learned potential took the relaxation's first steps, and DFT finished it. No distortion of lower symmetry was looked for, except any that an order of spins or orbitals brings, so the crystal may be unstable against one.", "The values with spin–orbit coupling rest on a further run, with no atom moved. All the others leave it out.", "The hull is built from a list of measured and predicted phases of these elements, in the same method. Most of those were relaxed by a learned potential and then loosely by DFT, which in a few left the potential's cell as it was.", "A label such as Sr1 counts that element's sites, in the structure's order.", "The formation energy is relative to bcc Ra, fcc Sr (ferromagnetic in r²SCAN+rVV10, unlike the real metal; the moments lower that metal by about 8 meV per Sr atom) and Cl₂ molecules.", "Nearly all the compounds of Ra from which the hull is built are copies of like elements' compounds, so a missing competing phase is likelier than usual.", "Radium has no stable isotope, so this crystal is radioactive.", "The gap of a halide in r²SCAN+rVV10 is typically 25 to 35% too narrow, by our tests."], "values": {"formation_energy_eV_per_atom": -2.92, "energy_above_hull_meV_per_atom": 21, "cohesive_energy_eV_per_atom": 4.42, "band_gap_eV": 5.68, "gap_is_direct": false, "least_direct_gap_eV": 5.86, "density_g_per_cm3": 3.51, "volume_Å3_per_atom": 29.33, "magnetic_order": "none", "formation_energy_with_spin_orbit_eV_per_atom": -2.919, "band_gap_with_spin_orbit_eV": 5.68, "least_direct_gap_with_spin_orbit_eV": 5.86, "dimensions_of_bonding": 3, "is_polar": false, "nearest_neighbours_Å": {"Sr–Cl": 2.97, "Ra–Cl": 3.15}, "neighbours": {"Ra": "8 Cl (6 at 3.15 and 2 at 3.29 Å) [RaCl₈ cube]", "Sr1 and Sr2": "8 Cl at 2.97 to 3.05 Å [SrCl₈ cube]", "Cl1": "3 Sr at 3.05 Å and 1 Ra at 3.29 Å", "Cl2, Cl3 and Cl5": "4 Sr at 2.97 to 3.04 Å", "Cl4": "1 Sr at 3.01 Å and 3 Ra at 3.15 Å"}, "lowest_mixture_of_other_formulas": [{"formula": "SrCl2", "space_group": "Pnma", "share_of_atoms": 0.7, "formation_energy_eV_per_atom": -2.932, "structure_is_by_analogy": true}, {"formula": "Ra2SrCl6", "space_group": "P-62m", "share_of_atoms": 0.3, "formation_energy_eV_per_atom": -2.959, "structure_is_by_analogy": true}], "energy_above_that_mixture_meV_per_atom": 21}, "structure": {"cell": {"a": 5, "c": 60.965}, "sites": [["Ra", "3a", 0, 0, 0], ["Sr", "6c", 0, 0, 0.1989], ["Sr", "6c", 0, 0, 0.4033], ["Cl", "6c", 0, 0, 0.054], ["Cl", "6c", 0, 0, 0.1501], ["Cl", "6c", 0, 0, 0.2477], ["Cl", "6c", 0, 0, 0.3539], ["Cl", "6c", 0, 0, 0.4521]], "relaxed_in": "r²SCAN+rVV10", "before_relaxation": {"source": "a guess, made by putting other elements into another crystal's structure, with its cell estimated from like compounds, by learned potentials and a fit to DFT's volumes", "space_group": "R-3m", "cell": {"a": 5.016, "c": 61.366}, "sites": [["Ra", "3a", 0, 0, 0], ["Sr", "6c", 0, 0, 0.1986], ["Sr", "6c", 0, 0, 0.4043], ["Cl", "6c", 0, 0, 0.0545], ["Cl", "6c", 0, 0, 0.1501], ["Cl", "6c", 0, 0, 0.2474], ["Cl", "6c", 0, 0, 0.3542], ["Cl", "6c", 0, 0, 0.4524]]}}, "notes_on_the_results": {"notes": ["Through its 8 Cl, Ra shares edges with 6 Ra and 6 Sr. Through its 8 Cl, Sr1 shares edges with 12 Sr. Through its 8 Cl, Sr2 shares edges with 3 Ra and 9 Sr.", "The SrCl₂ in the mixture lies 9 meV per atom below a measured form, which is in space group Fm-3m (COD 1541509).", "Another structure of this formula, one built by analogy with a form of BaSr₄Cl₁₀, in space group I4/mmm, lies 1 meV per atom above the crystal, which counts as a tie, and has nearly the same volume.", "The relaxed crystal is itself among the listed phases, one built by analogy with a form of BaSr₄Cl₁₀.", "No moments survive from a start with parallel spins.", "The band gap is indirect, from the zone-boundary point k = (0, 0.5, 1) to Γ. The least direct gap lies at the zone-boundary point k = (0, 0.5, 1). Here k is in the reciprocal axes of the conventional cell."]}, "run_times": {"relaxation_and_ground_state": ["The learned potential PET-MAD, first guess at the structure, which DFT may not use (15 atoms): 13 s on 4 vCPUs (AMD EPYC).", "r²SCAN+rVV10 single point, 3 runs (15 atoms): from 19 s (16 k-points) to 68 s (25 k-points, spin-polarised) on 4 vCPUs (Intel Xeon), summing to 2.4 min.", "r²SCAN+rVV10 relaxation (15 atoms, 25 k-points, 6 steps): 67 s on 16 vCPUs (Intel Xeon).", "r²SCAN+rVV10 single point with band energies, 2 runs (15 atoms, 25 k-points): 15 s (bands at 40 k-points) and 42 s (bands at 35 k-points) on 16 vCPUs (Intel Xeon).", "r²SCAN+rVV10 single point with band energies (15 atoms, 25 k-points, bands at 12 k-points): 45 s on 4 vCPUs (Intel Xeon).", "r²SCAN+rVV10+SOC single point with band energies (15 atoms, 16 k-points, bands at 7 k-points): 2.9 min on 16 vCPUs (Intel Xeon).", "Together these used 93 vCPU-minutes."]}}